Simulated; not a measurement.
{"formula": "C10H9NO5S", "space_group": "P-1", "property": "spin–orbit splittings at the band edges", "method": {"name": "r²SCAN with spin–orbit coupling", "program": "dft", "known_error": "In our tests on 11 semiconductors with no atom heavier than tellurium, r²SCAN's split-off energies were typically 5% under the measured ones (in Carrier and Wei, arXiv:cond-mat/0403409), while its gaps are usually too narrow, and its spin splittings have had only one test against measurement (Sakano et al., arXiv:1205.3005)."}, "notes": ["The bands, and so the gap, were made self-consistent with spin–orbit coupling, with no atom moved.", "The crystal has an inversion, which with time reversal keeps every level twofold, so no band's spins are split.", "Coordinates of k are in the reciprocal axes of the conventional cell.", "The remaining notes are on the crystal's structure and ground state.", "In a crystal of molecules, the gap in r²SCAN+rVV10 was typically 35 to 45% narrower than by G₀W₀ in our tests."], "structure": {"cell": {"a": 7.717, "b": 8.198, "c": 8.7, "alpha": 104.74, "beta": 100.57, "gamma": 94.51}, "sites": [["C", "2i", -0.0002, 0.2658, 0.1807], ["C", "2i", 0.05, 0.754, 0.2564], ["C", "2i", 0.0548, 0.2985, 0.0359], ["C", "2i", 0.0726, 0.7705, 0.1068], ["C", "2i", 0.1099, 0.3354, 0.7397], ["C", "2i", 0.2147, 0.384, 0.0305], ["C", "2i", 0.2408, 0.4016, 0.8811], ["C", "2i", 0.2486, 0.9037, 0.7601], ["C", "2i", 0.3546, 0.7781, 0.6698], ["C", "2i", 0.4772, 0.2655, 0.5318], ["H", "2i", 0.1315, 0.3549, 0.6257], ["H", "2i", 0.153, 0.8067, 0.3649], ["H", "2i", 0.1461, 0.9364, 0.6725], ["H", "2i", 0.3166, 0.4332, 0.1404], ["H", "2i", 0.337, 1.021, 0.8275], ["H", "2i", 0.363, 0.4705, 0.8741], ["H", "2i", 0.3576, 0.2765, 0.4486], ["H", "2i", 0.4465, 0.2005, 0.6197], ["H", "2i", 0.4497, 0.6084, 0.4078], ["O", "2i", 0.078, 0.3151, 0.3216], ["O", "2i", 0.2888, 0.0538, 0.1433], ["O", "2i", 0.381, 0.6432, 0.6945], ["O", "2i", 0.4114, 0.7834, 0.0837], ["O", "2i", 0.4128, 0.8399, 0.5583], ["N", "2i", 0.1631, 0.8379, 0.8697], ["S", "2i", 0.2596, 0.8738, 0.0666]], "relaxed_in": "r²SCAN+rVV10", "starting_structure": "a measured one from the Crystallography Open Database"}, "values": {"r²SCAN_gap_without_the_coupling_eV": 3.79, "r²SCAN_gap_with_the_coupling_eV": 3.79, "valence_top_at": "near k = (0.25, −0.42, 0.5)", "conduction_bottom_at": "zone-boundary point k = (0.5, 0, −0.5)", "valence_spin_splitting_meV": 0, "valence_spin_splitting_coefficient_α_eV_Å": 0, "conduction_spin_splitting_meV": 0, "conduction_spin_splitting_coefficient_α_eV_Å": 0}, "ground_state": {"method": "r²SCAN+rVV10", "program": "dft", "energy_above_hull_meV_per_atom": 265, "magnetic_order": "none"}, "notes_on_the_results": {"notes": ["Without the coupling, neither edge is a threefold level that lies clear of the other bands, so no split-off energy is given.", "The remaining notes are on the crystal's structure and ground state.", "Its volume ends 5% smaller than in the measured structure from which it began. The calculation leaves out thermal and zero-point expansion."]}, "run_times": {"this_property": ["r²SCAN single point, 2 runs (52 atoms): 8 s (18 k-points) and 25 s (96 k-points) on 16 vCPUs (AMD EPYC).", "r²SCAN single point with band energies, 2 runs (52 atoms, 18 k-points): 14 s (bands at 37 k-points) and 30 s (bands at 94 k-points) on 16 vCPUs (AMD EPYC).", "r²SCAN+SOC single point with band energies (52 atoms, 18 k-points, with a search for the band edges over many further k-points): 27 s on 16 vCPUs (AMD EPYC).", "Together these used 28 vCPU-minutes."]}}